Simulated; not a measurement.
{"formula": "Cd4SeS3", "space_group": "R3m", "property": "point defect", "of": {"defect": "interstitial S"}, "method": {"name": "r²SCAN+rVV10 supercell at one k-point, searched from several starting structures in PBEsol, corrected for its size, and set against HSE06's band edges", "program": "VASP 6.6.1, with our DFT code for the band edges and the permittivity, and pydefect 0.10.1 for the correction", "known_error": "This sort of defect wasn't checked systematically, but donors' levels deeper than 0.1 eV were 0.4 eV from measured ones on average, and anion vacancies' 0.6 eV; formation energies were 0.5 eV off for Schottky and Frenkel pairs, nearly all in halides, and a like calculation of neutral oxygen vacancies was 0.8 eV off."}, "notes": ["Charges from +2 to −2 were calculated, in a supercell of 56 atoms whose images lie 11.1 Å apart. There, at one mean-value k-point, away from Γ, VASP relaxed 17 defect structures with PBEsol, and then, with r²SCAN+rVV10, the best at each charge that the defect held. A relaxation stops, often at its first step in the second functional, once it is predicted to gain under 4 meV more in the first or 8 meV in the second, and that gain is counted. One that runs out of steps may have up to 50 meV left. The size correction (after Kumagai and Oba) uses a static permittivity of 9.2.", "The remaining notes are on the crystal's structure and ground state.", "The gap in r²SCAN+rVV10 is typically 20 to 30% too narrow, by our tests."], "caution": "Some of these results are doubtful; see the notes after them.", "values": {"host_band_gap_eV": 1.71, "stable_charges": [1, 0], "transition_levels": [{"charges": "+1/0", "above_valence_band_eV": 0.25, "below_conduction_band_eV": 1.46}], "formation_energy_with_fermi_level_at_valence_band_top_eV": {"+2": 1.36, "+1": 1.31, "0": 1.56}, "formation_energy_with_fermi_level_in_mid_gap_eV": 1.56, "growth_for_these_energies": {"favours_the_defect": "most", "chemical_potentials_from_elements_at_0_K_eV": {"S": -0.12}, "in_equilibrium_with": ["the phases into which the crystal would decompose, in its place", "elemental Se", "solid CdS from the Materials Project"]}, "opposite_growth": {"chemical_potentials_from_elements_at_0_K_eV": {"S": -1.57}, "in_equilibrium_with": ["the phases into which the crystal would decompose, in its place", "elemental Cd", "solid CdSe from the Materials Project"], "adds_to_formation_energy_eV": 1.45}, "unpaired_electrons": {"+1": 1, "0": 0}, "capture_of_a_carrier": {"charge_before": 1, "captures": "electron", "zero_phonon_line_eV": 1.46, "relaxation_energy_eV": 0.36, "mean_phonon_energy_meV": 33, "huang_rhys_factor": null, "classical_barrier_to_nonradiative_capture_eV": 0.84, "emission_peak_if_radiative_eV": 1.1, "emission_width_at_300_K_eV": 0.34}}, "structure": {"cell": {"a": 4.179, "c": 40.993}, "sites": [["Cd", "3a", 0, 0, 0], ["Cd", "3a", 0, 0, 0.2447], ["Cd", "3a", 0, 0, 0.4964], ["Cd", "3a", 0, 0, 0.7481], ["Se", "3a", 0, 0, 0.3091], ["S", "3a", 0, 0, 0.0617], ["S", "3a", 0, 0, 0.5582], ["S", "3a", 0, 0, 0.8099]], "relaxed_in": "r²SCAN+rVV10", "starting_structure": "a calculated one from the Alexandria database"}, "ground_state": {"method": "r²SCAN+rVV10", "program": "our DFT code", "energy_above_hull_meV_per_atom": 7, "magnetic_order": "none"}, "notes_on_the_results": {"notes": ["Aligned by the mean electrostatic potential, HSE06's valence-band top lies 0.31 eV below r²SCAN+rVV10's, and its conduction-band bottom 0.26 eV above r²SCAN+rVV10's, whose gap is 1.15 eV with the supercell's settings. Unless it is said below, a deep level stays put while those edges move, so its depth changes by that edge's shift.", "At a charge of 0, it has 1 S at 2.09 Å and 1 Cd at 2.51 Å, and one S atom has moved 1.1 Å away from it. At a charge of +1, with one unpaired electron and 69% of the atoms' spin on two S, it has 1 S at 2.03 Å, and one S atom has moved 1.0 Å away from it.", "At a charge of +2 it or the atoms near it can rearrange, but the best such structure that was found misses being stable by 0.05 eV where it comes nearest: it has 1 S at 2.08 Å and 1 Se at 2.25 Å, and one Se atom has moved 1.0 Å towards it.", "These energies put the crystal 7 meV per atom above its competing phases of other formulas, which is within the functional's error, so it is taken as level with them, which narrows the chemical potentials' range or fixes them. From its element at 0 K, whatever else that would form, it costs 0.12 eV less.", "At a charge of +1 the defect can capture an electron from the conduction-band bottom, which frees 1.46 eV. The atoms then move, by 9.9 amu^½ Å in mass-weighted distance, and give 0.36 eV to phonons, so the emission peaks at 1.10 eV. Of that relaxation, 0.11 eV is the correction for the cell's size, mostly for the ions' polarisation beyond it. The motion and its forces are only those within the cell. By the forces that set off that motion, the phonons' mean energy is 33 meV, and so the Huang–Rhys factor is 11. That makes the band 0.26 eV wide at half its height in the cold, and 0.34 eV at 300 K. The two states' parabolas cross 0.84 eV up, which is the classical barrier to capture without light. Any error in HSE06's gap passes into these energies. Stiff modes rule the phonons' mean energy, and far softer ones the atoms' motion, so that Huang–Rhys factor can't be trusted. In our tests in GaN, this method's emission peaks were 0.15 to 0.9 eV too low.", "With the Fermi level at the valence-band top, the formation energy is 4.40 eV at a charge of −1 and 6.11 eV at −2. By these runs those charges are never stable, and in a larger cell the defect may not keep them.", "The level (+1/0) lies inside r²SCAN's own valence band, and would leave the gap if it moved with that edge to HSE06's. Each charge's spin was chosen in PBEsol, at a k-point that splits degenerate levels, so a higher one may be the true one. Only its likeliest places were calculated, so a lower one may have been missed. Only the nearest neighbours are listed, so longer bonds may be left out.", "The remaining notes are on the crystal's structure and ground state.", "Another structure of this formula, one from Alexandria in space group Pmn2_1, lies 5 meV per atom below the crystal."]}, "run_times": {"this_property": ["Our DFT code, r²SCAN single point, 2 runs (8 atoms): 6 s (64 k-points) and 13 s (196 k-points) on 4 vCPUs (AMD EPYC).", "Our DFT code, r²SCAN single point with band energies, 3 runs (8 atoms): from 8 s (64 k-points, bands at 7 k-points) to 15 s (64 k-points, bands at 41 k-points) on 4 vCPUs (AMD EPYC), summing to 33 s.", "Our DFT code, HSE06 single point (8 atoms, 100 k-points): 40 s on 16 vCPUs (AMD EPYC).", "Our DFT code, r²SCAN DFPT Γ-point phonons, permittivity and Born charges with their ground state (8 atoms, 128 k-points, 432-point k-mesh for the density and further k-points of its own for the field's response): 83 s on 16 vCPUs (AMD EPYC).", "pydefect, finite-size charge corrections, 17 runs: 2 to 3 s each on 4 vCPUs, summing to 39 s.", "Its runs, timed or not, include those on the perfect crystal, and any on an element, but not those behind its hull of competing phases."]}}